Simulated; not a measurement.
{"formula": "ZnS", "space_group": "P3m1", "property": "Bader charges", "method": {"name": "r²SCAN, with Bader's analysis of the density", "program": "our DFT code", "known_error": "In our tests on over 100 crystals, our DFT code's and VASP's mean charges of an element differed by 0.01 e in the median, and by about 0.3 e at most, in perchlorates, where our DFT code's match a calculation with all the electrons."}, "notes": ["A Bader charge is not an oxidation state: in a salt it's usually smaller, and in an alloy it also counts how the atoms share the space.", "Our own script averages the atoms' charges, and gives any maximum of the density on a bond between two like atoms of a non-metal or metalloid to those atoms.", "The remaining notes are on the crystal's structure and ground state.", "The gap in r²SCAN is typically 20 to 30% too narrow, by our tests."], "structure": {"cell": {"a": 3.811, "c": 68.496}, "sites": [["Zn", "1a", 0, 0, 0], ["Zn", "1a", 0, 0, 0.091], ["Zn", "1a", 0, 0, 0.2273], ["Zn", "1a", 0, 0, 0.3637], ["Zn", "1a", 0, 0, 0.4547], ["Zn", "1a", 0, 0, 0.591], ["Zn", "1a", 0, 0, 0.7273], ["Zn", "1a", 0, 0, 0.8637], ["Zn", "1b", "1/3", "2/3", 0.0455], ["Zn", "1b", "1/3", "2/3", 0.1818], ["Zn", "1b", "1/3", "2/3", 0.2728], ["Zn", "1b", "1/3", "2/3", 0.4092], ["Zn", "1b", "1/3", "2/3", 0.5455], ["Zn", "1b", "1/3", "2/3", 0.6818], ["Zn", "1b", "1/3", "2/3", 0.7728], ["Zn", "1b", "1/3", "2/3", 0.9091], ["Zn", "1c", "2/3", "1/3", 0.1364], ["Zn", "1c", "2/3", "1/3", 0.3183], ["Zn", "1c", "2/3", "1/3", 0.5001], ["Zn", "1c", "2/3", "1/3", 0.6364], ["Zn", "1c", "2/3", "1/3", 0.8183], ["Zn", "1c", "2/3", "1/3", 0.9546], ["S", "1a", 0, 0, 0.0341], ["S", "1a", 0, 0, 0.1251], ["S", "1a", 0, 0, 0.2615], ["S", "1a", 0, 0, 0.3978], ["S", "1a", 0, 0, 0.4887], ["S", "1a", 0, 0, 0.625], ["S", "1a", 0, 0, 0.7615], ["S", "1a", 0, 0, 0.8978], ["S", "1b", "1/3", "2/3", 0.0796], ["S", "1b", "1/3", "2/3", 0.2159], ["S", "1b", "1/3", "2/3", 0.3069], ["S", "1b", "1/3", "2/3", 0.4433], ["S", "1b", "1/3", "2/3", 0.5796], ["S", "1b", "1/3", "2/3", 0.7159], ["S", "1b", "1/3", "2/3", 0.8069], ["S", "1b", "1/3", "2/3", 0.9432], ["S", "1c", "2/3", "1/3", 0.1705], ["S", "1c", "2/3", "1/3", 0.3523], ["S", "1c", "2/3", "1/3", 0.5342], ["S", "1c", "2/3", "1/3", 0.6705], ["S", "1c", "2/3", "1/3", 0.8524], ["S", "1c", "2/3", "1/3", 0.9886]], "relaxed_in": "r²SCAN", "starting_structure": "a calculated one from the Materials Project"}, "values": {"mean_charges_e": {"Zn": 0.97, "S": -0.97}, "mean_basin_volumes_Å3": {"Zn": 13.1, "S": 26.0}}, "ground_state": {"method": "r²SCAN", "program": "our DFT code", "energy_above_hull_meV_per_atom": 0, "magnetic_order": "none"}, "run_times": {"this_property": ["Our DFT code, r²SCAN single point with Bader charges (44 atoms, 100 k-points): 26 s on 16 vCPUs (AMD EPYC)."]}}